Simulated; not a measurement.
{"formula": "ZrN", "space_group": "Fm-3m", "property": "lattice thermal conductivity", "of": {"temperature_K": 300}, "method": {"name": "the phonons' Boltzmann equation with three-phonon, four-phonon and isotope scattering but none by electrons, and wave-like tunnelling between branches, on forces from r²SCAN", "program": "The DFT code, phono3py 4.13 and FourPhonon 1.3, with our own scripts for the force constants", "known_error": "In our test on six metals, against the lattice's part in published calculations that have the electrons' scattering, three came within 15% and three were about 2 to 4 times too high, and four carbides and nitrides that we checked for their high values were 4 to 9 times too high."}, "notes": ["The conductivity is a mean over directions, for the perfect lattice as it is at 0 K, whether or not that survives to this temperature.", "The force constants were fitted to the forces in 72 randomly displaced supercells, without the long-range forces of Born charges, which need a gap.", "In r²SCAN the crystal has no gap, or one of under 0.1 eV. Heat that electrons carry, which is most of a good metal's, is left out, and so is their scattering of phonons. In our test, InAs, InSb and black phosphorus, whose calculated gaps are under 0.1 eV, came within 13% of their measured conductivities. Cu, TiC and θ-TaN came within 15% of the lattice's part in published calculations that have that scattering, but W was 4 times as high. Al was about 2 to 3.5 times as high as published even without it.", "The strongest bonds set the cubic forces' share, which says little of a loosely held atom.", "The carriers' medians are weighted by the heat that each mode carries, and that of the free path needn't be the product of the other two. These medians follow whichever modes still carry the heat, so more scattering can raise them.", "Branches are counted from the lowest at each wavevector.", "The phonons' mesh has 9,261 wavevectors, and a listed mode's share of the heat is that of all its equivalent wavevectors together. The modes nearest Γ also stand for the longer waves that the mesh misses, so their shares, and those of the lowest frequencies, depend on the mesh. The four-phonon rates are sampled at random, so the lifetime and share of a mode that is scattered mostly that way can be far off.", "The grains' walls are taken to scatter every phonon.", "The heat capacity and the diffusivity too are the vibrations' alone.", "The supercells' electrons are smeared by 0.2 eV, which weakens any anomaly that comes from the Fermi surface.", "Wavevectors q are in the reciprocal axes of the conventional cell."], "caution": "Some of these results are doubtful; see the notes after them.", "values": {"conductivity_W_per_m_K": 100, "isotopically_pure_conductivity_W_per_m_K": 200, "conductivity_in_100_nm_grains_W_per_m_K": 34, "lattice_thermal_diffusivity_mm2_per_s": 37, "isochoric_heat_capacity_MJ_per_m3_K": 2.74, "heat_carriers": {"median_free_path_nm": 310, "median_speed_km_per_s": 3.8, "median_lifetime_ps": 71, "percent_of_heat_capacity_that_carries_half_the_heat": 2.2}, "frequency_below_which_heat_is_carried_cm-1": {"50%": 123, "90%": 190}, "percent_of_heat_by_frequency_cm-1": {"0 to 50": 7, "50 to 75": 3, "75 to 100": 14, "100 to 125": 27, "125 to 150": 20, "150 to 175": 11, "175 to 200": 11, "200 to 225": 4, "over 225": 2}, "percent_of_heat_by_branch": {"1": 36, "2": 30, "3": 31, "4": 1, "5": 1, "6": 1}, "modes_that_carry_the_most_heat": [{"branch": 3, "at": "q = (1/21, 1/21, 1/21)", "equivalent_wavevectors": 8, "frequency_cm-1": 40, "speed_km_per_s": 6.9, "lifetime_ps": 290, "percent_of_heat": 3.6}, {"branch": 3, "at": "q = (1/7, 1/7, 1/21)", "equivalent_wavevectors": 24, "frequency_cm-1": 107, "speed_km_per_s": 7.2, "lifetime_ps": 98, "percent_of_heat": 2.6}, {"branch": 1, "at": "q = (1/3, 1/7, 1/21)", "equivalent_wavevectors": 48, "frequency_cm-1": 110, "speed_km_per_s": 3.9, "lifetime_ps": 160, "percent_of_heat": 2.3}, {"branch": 3, "at": "q = (4/21, 2/21, 2/21)", "equivalent_wavevectors": 24, "frequency_cm-1": 121, "speed_km_per_s": 6.9, "lifetime_ps": 89, "percent_of_heat": 2.2}, {"branch": 1, "at": "q = (5/21, 1/7, 1/21)", "equivalent_wavevectors": 48, "frequency_cm-1": 87, "speed_km_per_s": 4.2, "lifetime_ps": 120, "percent_of_heat": 2.0}, {"branch": 1, "at": "q = (2/7, 4/21, 0)", "equivalent_wavevectors": 24, "frequency_cm-1": 103, "speed_km_per_s": 3.9, "lifetime_ps": 270, "percent_of_heat": 2.0}, {"branch": 1, "at": "q = (2/7, 2/21, 0)", "equivalent_wavevectors": 24, "frequency_cm-1": 90, "speed_km_per_s": 4.0, "lifetime_ps": 250, "percent_of_heat": 2.0}, {"branch": 3, "at": "q = (5/21, 1/7, 1/21)", "equivalent_wavevectors": 48, "frequency_cm-1": 144, "speed_km_per_s": 6.2, "lifetime_ps": 38, "percent_of_heat": 1.7}], "heat_capacity_weighted_anharmonic_linewidth_percent_of_frequency": 0.13, "cubic_forces_at_classical_thermal_displacements_percent_of_harmonic": 14, "four_phonon_percent_of_heat_carrying_phonons_scattering": 22, "tunnelling_percent_of_conductivity": 0}, "measured": ["Measured: thermal conductivity 14 W/(m K) (ceramic, 298 K, pressed and sintered).", "Measured: thermal conductivity 16.7 W/(m K).", "Measured: thermal conductivity 16.75 W/(m K) (fcc)."], "structure": {"cell": {"a": 4.586}, "sites": [["Zr", "4a", 0, 0, 0], ["N", "4b", 0.5, 0.5, 0.5]], "relaxed_in": "r²SCAN", "starting_structure": "a measured one from the Crystallography Open Database"}, "ground_state": {"method": "r²SCAN", "program": "dft", "energy_above_hull_meV_per_atom": 0, "magnetic_order": "none"}, "notes_on_the_results": {"notes": ["Its phonons live so long that scattering by electrons, which is left out, may well dominate. So the conductivity may be several times too high, and fall too fast with temperature.", "The conductivity would be 51% higher without four-phonon scattering, and 6% lower in the relaxation-time approximation. The rise without four-phonon scattering is more than those collisions' share suggests, partly since it rests on modes with little other scattering, which are sampled coarsely.", "Our own correction for the longest sound waves, which phono3py's mesh samples poorly, gives 3% of the conductivity.", "A separate calculation of its harmonic spectrum, by frozen waves, found no imaginary mode at its own wavevectors.", "The remaining notes are on the crystal's structure and ground state.", "Learned potentials relaxed some other structures of this formula and put them higher, and DFT didn't calculate them, so one may still be lower."]}, "run_times": {"this_property": ["Drawing of randomly displaced supercells: 1 s on 4 vCPUs (Intel Xeon).", "r²SCAN single point, 70 runs: from 5 s (18 atoms, 90 k-points) to 49 s (30 atoms, 120 k-points) on 16 vCPUs, summing to 18 min.", "r²SCAN single point, 6 runs (18 atoms): from 18 s (72 k-points) to 23 s (75 k-points) on 4 vCPUs, summing to 2.0 min.", "phono3py and FourPhonon, phonon Boltzmann transport with three-phonon scattering and randomly sampled four-phonon processes, after a fit of force constants to given forces (2 atoms, 9,261 three-phonon q-points): 1.9 min on 16 vCPUs (AMD EPYC).", "Together these used 5.3 vCPU-hours."]}}